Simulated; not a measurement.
{"formula": "Sr2CoSbO6", "space_group": "C2/m", "property": "lattice thermal conductivity", "of": {"temperature_K": 300}, "method": {"name": "harmonic phonons by finite displacements in r²SCAN+U", "program": "Our DFT code for the forces and phonopy 4.13 for the interpolation, with our own scripts for the force constants and sums", "known_error": "In our tests of r²SCAN, 11 of 136 crystals with a measured structure had an imaginary mode, and in 7 crystals whose lowest mode was at 20i to 73i cm⁻¹, VASP's lay within 9 cm⁻¹ of it."}, "notes": ["Wavevectors q are in the reciprocal axes of the conventional cell.", "The values leave out spin–orbit coupling.", "The remaining notes are on the crystal's structure and ground state.", "In our tests on oxides, the gap in r²SCAN with a U missed measured ones by 0.5 eV on average, and was about as often too wide as too narrow.", "r²SCAN+U can choose the wrong magnetic order, or give one to a crystal that really has none."], "caution": "Some of these results are doubtful; see the notes after them.", "values": {"conductivity_W_per_m_K": null}, "structure": {"cell": {"a": 9.544, "b": 5.648, "c": 5.687, "beta": 126.13}, "sites": [["Sr", "4i", 0.2497, 0, 0.7481], ["Co", "2a", 0, 0, 0], ["Sb", "2d", 0, 0.5, 0.5], ["O", "4i", 0.2435, 0, 0.1934], ["O", "8j", 0.0271, 0.2548, 0.2837]], "relaxed_in": "r²SCAN+U (U = 2.3 eV on Co)", "starting_structure": "a calculated one from the Materials Project"}, "ground_state": {"method": "r²SCAN+U", "program": "our DFT code", "energy_above_hull_meV_per_atom": 5, "magnetic_order": "antiferromagnetic", "kind_of_order_is_decided_in_this_method": false}, "notes_on_the_results": {"notes": ["No conductivity was calculated, since the Boltzmann equation needs every phonon to be real.", "There are imaginary modes at 1 of the 6 wavevectors that were calculated. The lowest calculated mode is 35i cm⁻¹ at the zone-boundary point q = (1, 0, 0). It has 63% of its kinetic energy on O and 37% on Sr. O moves furthest. So the crystal would distort at 0 K, unless zero-point motion prevents it. Heat can make such a structure stable, which harmonic phonons can't show."]}, "run_times": {"this_property": ["Our DFT code, r²SCAN+U single point, 85 runs (spin-polarised): from 24 s (20 atoms, 108 k-points) to 1.9 min (40 atoms, 54 k-points) on 16 vCPUs (AMD EPYC), summing to 98 min.", "Our DFT code, PBEsol+U single point, 4 runs (20 atoms, spin-polarised): from 9 s (24 k-points, light settings) to 19 s (36 k-points) on 4 vCPUs (AMD EPYC), summing to 51 s.", "Our DFT code, PBEsol+U single point (20 atoms, 150 k-points, spin-polarised): 14 s on 16 vCPUs (AMD EPYC).", "Our DFT code, PBEsol+U search for the lowest filling of the orbitals, 2 runs (20 atoms, 12 k-points, spin-polarised, light settings): 8 to 56 s each on 4 vCPUs.", "Our DFT code, PBEsol+U relaxation (20 atoms, 36 k-points, spin-polarised, 7 steps): 15 s on 16 vCPUs (AMD EPYC).", "Our DFT code, PBEsol+U single point with band energies, 2 runs (20 atoms, 150 k-points, spin-polarised): 19 s (bands at 60 k-points) and 22 s (bands at 92 k-points) on 16 vCPUs (AMD EPYC).", "Our DFT code, PBEsol+U DFPT permittivity and Born charges with their ground state (20 atoms, 96 k-points, further k-points of its own for the field's response, spin-polarised): 1.7 min on 16 vCPUs (AMD EPYC).", "phonopy, phonon spectrum and thermal properties from given force constants (10 atoms): 6 s on 4 vCPUs (AMD EPYC).", "phonopy, phonon density of states from given force constants (10 atoms): 3 s on 4 vCPUs (AMD EPYC).", "Together these used 27 vCPU-hours."]}}